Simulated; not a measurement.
{"series": "A free film of a compound in the phase polar orthorhombic (Pca2₁) with (111) faces, 3 layers of cations thick, in a 1×2 cell, at its crystal's own lattice, with 1 × (O²⁻ added on the polarisation's positive face and O²⁻ taken off on its negative one) in the cell", "what_changes": "the compound", "about": "These values are gathered from the members' own records, and the series may have further members that aren't given here. A pair of members is compared in the methods that have both. The methods disagree on it if two put it in opposite orders, each by more than any stated margin, and it's otherwise too close to tell if one is within that margin. Signs are counted likewise. A percentage is null where the mean size is within the margin. Agreement between methods doesn't show that they're right.", "quantities": [{"quantity": "the mean surface energy of its two faces, in J/m²", "methods_and_checks": ["Single points, in VASP unless another code is named, on r²SCAN+rVV10 structures that the learned potential PET-MAD searched, at 0 K with static nuclei. One-shot HSE06 is HSE06's energy and levels on r²SCAN+rVV10's orbitals, without self-consistency. It hasn't been checked against measurements. A search with twice the effort, from another seed, found a lower form, by over 0.02 J/m², in 3 of 34 films with an ending or moved ions that keep their phase. The largest gain was 0.09 J/m², or 8% of their mean surface energy. The records give the forms so found, but a film with no such start may have missed as much."], "members": [{"member": "HfO2", "r²SCAN+rVV10": 1.656, "r²SCAN": 1.401, "PBEsol": 1.316, "LDA": 1.569, "one-shot HSE06": 1.267, "HSE06": 1.264}, {"member": "ZrO2", "r²SCAN+rVV10": 1.493, "r²SCAN": 1.261, "PBEsol": 1.206, "LDA": 1.451, "one-shot HSE06": 1.169, "HSE06": 1.168}, {"member": "Hf0.5Zr0.5O2", "r²SCAN+rVV10": 1.569, "r²SCAN": 1.325, "PBEsol": 1.258, "LDA": 1.509, "one-shot HSE06": 1.214, "HSE06": 1.211}], "agreement": {"margin": 0.02, "all methods": {"on_each_member's_sign": {"agree": 3, "disagree": 0}, "on_each_pair's_order": {"agree": 3, "disagree": 0}}, "r²SCAN against r²SCAN+rVV10": {"on_each_member's_sign": {"agree": 3, "disagree": 0}, "on_each_pair's_order": {"agree": 3, "disagree": 0}, "mean_difference": -0.244, "mean_absolute_difference_as_percent_of_the_mean_size": 15.5, "mean_absolute_difference_in_changes_between_members_as_percent_of_their_mean_size": 14.1}, "PBEsol against r²SCAN+rVV10": {"on_each_member's_sign": {"agree": 3, "disagree": 0}, "on_each_pair's_order": {"agree": 3, "disagree": 0}, "mean_difference": -0.313, "mean_absolute_difference_as_percent_of_the_mean_size": 19.9, "mean_absolute_difference_in_changes_between_members_as_percent_of_their_mean_size": 32.5}, "LDA against r²SCAN+rVV10": {"on_each_member's_sign": {"agree": 3, "disagree": 0}, "on_each_pair's_order": {"agree": 3, "disagree": 0}, "mean_difference": -0.063, "mean_absolute_difference_as_percent_of_the_mean_size": 4.0, "mean_absolute_difference_in_changes_between_members_as_percent_of_their_mean_size": 27.6}, "one-shot HSE06 against r²SCAN+rVV10": {"on_each_member's_sign": {"agree": 3, "disagree": 0}, "on_each_pair's_order": {"agree": 3, "disagree": 0}, "mean_difference": -0.356, "mean_absolute_difference_as_percent_of_the_mean_size": 22.6, "mean_absolute_difference_in_changes_between_members_as_percent_of_their_mean_size": 39.9}, "HSE06 against r²SCAN+rVV10": {"on_each_member's_sign": {"agree": 3, "disagree": 0}, "on_each_pair's_order": {"agree": 3, "disagree": 0}, "mean_difference": -0.358, "mean_absolute_difference_as_percent_of_the_mean_size": 22.8, "mean_absolute_difference_in_changes_between_members_as_percent_of_their_mean_size": 41.1}}}, {"quantity": "the film's energy over the compound's usual crystal, in meV per cation", "methods_and_checks": ["Single points, in VASP unless another code is named, on r²SCAN+rVV10 structures that the learned potential PET-MAD searched, at 0 K with static nuclei. One-shot HSE06 is HSE06's energy and levels on r²SCAN+rVV10's orbitals, without self-consistency. It hasn't been checked against measurements. A search with twice the effort, from another seed, found a lower form, by over 0.02 J/m², in 3 of 34 films with an ending or moved ions that keep their phase. The largest gain was 0.09 J/m², or 8% of their mean surface energy. The records give the forms so found, but a film with no such start may have missed as much."], "members": [{"member": "HfO2", "r²SCAN+rVV10": 818.6, "r²SCAN": 716.5, "PBEsol": 675.1, "LDA": 781.9, "one-shot HSE06": 664.1, "HSE06": 662.9}, {"member": "ZrO2", "r²SCAN+rVV10": 745.7, "r²SCAN": 650.3, "PBEsol": 626.2, "LDA": 730.9, "one-shot HSE06": 619.1, "HSE06": 618.9}, {"member": "Hf0.5Zr0.5O2", "r²SCAN+rVV10": 779.5, "r²SCAN": 680.2, "PBEsol": 649.2, "LDA": 756.0, "one-shot HSE06": 639.2, "HSE06": 638.4}], "agreement": {"margin": 3.0, "all methods": {"on_each_member's_sign": {"agree": 3, "disagree": 0}, "on_each_pair's_order": {"agree": 3, "disagree": 0}}, "r²SCAN against r²SCAN+rVV10": {"on_each_member's_sign": {"agree": 3, "disagree": 0}, "on_each_pair's_order": {"agree": 3, "disagree": 0}, "mean_difference": -98.9, "mean_absolute_difference_as_percent_of_the_mean_size": 12.7, "mean_absolute_difference_in_changes_between_members_as_percent_of_their_mean_size": 9.2}, "PBEsol against r²SCAN+rVV10": {"on_each_member's_sign": {"agree": 3, "disagree": 0}, "on_each_pair's_order": {"agree": 3, "disagree": 0}, "mean_difference": -131.0, "mean_absolute_difference_as_percent_of_the_mean_size": 16.8, "mean_absolute_difference_in_changes_between_members_as_percent_of_their_mean_size": 32.9}, "LDA against r²SCAN+rVV10": {"on_each_member's_sign": {"agree": 3, "disagree": 0}, "on_each_pair's_order": {"agree": 3, "disagree": 0}, "mean_difference": -25.0, "mean_absolute_difference_as_percent_of_the_mean_size": 3.2, "mean_absolute_difference_in_changes_between_members_as_percent_of_their_mean_size": 30.0}, "one-shot HSE06 against r²SCAN+rVV10": {"on_each_member's_sign": {"agree": 3, "disagree": 0}, "on_each_pair's_order": {"agree": 3, "disagree": 0}, "mean_difference": -140.0, "mean_absolute_difference_as_percent_of_the_mean_size": 18.0, "mean_absolute_difference_in_changes_between_members_as_percent_of_their_mean_size": 38.3}, "HSE06 against r²SCAN+rVV10": {"on_each_member's_sign": {"agree": 3, "disagree": 0}, "on_each_pair's_order": {"agree": 3, "disagree": 0}, "mean_difference": -141.0, "mean_absolute_difference_as_percent_of_the_mean_size": 18.1, "mean_absolute_difference_in_changes_between_members_as_percent_of_their_mean_size": 39.6}}}, {"quantity": "the film's gap, in eV", "methods_and_checks": ["Single points, in VASP unless another code is named, on r²SCAN+rVV10 structures that the learned potential PET-MAD searched, at 0 K with static nuclei. One-shot HSE06 is HSE06's energy and levels on r²SCAN+rVV10's orbitals, without self-consistency. The crystals' ionisation energies in HSE06, one-shot or self-consistent, against 9 from photoemission on oxides and GaN: 7% off on average (our mark is 10%), and 3 are too large in size; the changes between them are 71% off (mark 50%), and 24 of 27 go the right way. This missed our marks. A search with twice the effort, from another seed, found a lower form, by over 0.02 J/m², in 3 of 34 films with an ending or moved ions that keep their phase. The largest gain was 0.09 J/m², or 8% of their mean surface energy. The records give the forms so found, but a film with no such start may have missed as much. One-shot gaps are wider than self-consistent ones by 10% in TiO2, 32% in CeO2, and within 5% of them in our other compounds that had both."], "members": [{"member": "HfO2", "r²SCAN+rVV10": 4.57, "one-shot HSE06": 5.81, "HSE06": 5.67}, {"member": "ZrO2", "r²SCAN+rVV10": 4.12, "one-shot HSE06": 5.33, "HSE06": 5.21}, {"member": "Hf0.5Zr0.5O2", "r²SCAN+rVV10": 4.25, "one-shot HSE06": 5.48, "HSE06": 5.36}], "agreement": {"margin": 0.05, "all methods": {"on_each_member's_sign": {"agree": 3, "disagree": 0}, "on_each_pair's_order": {"agree": 3, "disagree": 0}}, "one-shot HSE06 against r²SCAN+rVV10": {"on_each_member's_sign": {"agree": 3, "disagree": 0}, "on_each_pair's_order": {"agree": 3, "disagree": 0}, "mean_difference": 1.23, "mean_absolute_difference_as_percent_of_the_mean_size": 28.4, "mean_absolute_difference_in_changes_between_members_as_percent_of_their_mean_size": 6.7}, "HSE06 against r²SCAN+rVV10": {"on_each_member's_sign": {"agree": 3, "disagree": 0}, "on_each_pair's_order": {"agree": 3, "disagree": 0}, "mean_difference": 1.1, "mean_absolute_difference_as_percent_of_the_mean_size": 25.5, "mean_absolute_difference_in_changes_between_members_as_percent_of_their_mean_size": 4.4}}}, {"quantity": "the crystal's ionisation energy through the film's faces, as their mean, in eV", "methods_and_checks": ["Single points, in VASP unless another code is named, on r²SCAN+rVV10 structures that the learned potential PET-MAD searched, at 0 K with static nuclei. One-shot HSE06 is HSE06's energy and levels on r²SCAN+rVV10's orbitals, without self-consistency. The crystals' ionisation energies in HSE06, one-shot or self-consistent, against 9 from photoemission on oxides and GaN: 7% off on average (our mark is 10%), and 3 are too large in size; the changes between them are 71% off (mark 50%), and 24 of 27 go the right way. This missed our marks. A search with twice the effort, from another seed, found a lower form, by over 0.02 J/m², in 3 of 34 films with an ending or moved ions that keep their phase. The largest gain was 0.09 J/m², or 8% of their mean surface energy. The records give the forms so found, but a film with no such start may have missed as much. One-shot gaps are wider than self-consistent ones by 10% in TiO2, 32% in CeO2, and within 5% of them in our other compounds that had both."], "members": [{"member": "HfO2", "r²SCAN+rVV10": 7.35, "one-shot HSE06": 8.1, "HSE06": 8.07}, {"member": "ZrO2", "r²SCAN+rVV10": 7.17, "one-shot HSE06": 7.91, "HSE06": 7.88}, {"member": "Hf0.5Zr0.5O2", "r²SCAN+rVV10": 7.24, "one-shot HSE06": 7.99, "HSE06": 7.95}], "agreement": {"margin": 0.05, "all methods": {"on_each_member's_sign": {"agree": 3, "disagree": 0}, "on_each_pair's_order": {"agree": 3, "disagree": 0}}, "one-shot HSE06 against r²SCAN+rVV10": {"on_each_member's_sign": {"agree": 3, "disagree": 0}, "on_each_pair's_order": {"agree": 3, "disagree": 0}, "mean_difference": 0.747, "mean_absolute_difference_as_percent_of_the_mean_size": 10.3, "mean_absolute_difference_in_changes_between_members_as_percent_of_their_mean_size": 5.6}, "HSE06 against r²SCAN+rVV10": {"on_each_member's_sign": {"agree": 3, "disagree": 0}, "on_each_pair's_order": {"agree": 3, "disagree": 0}, "mean_difference": 0.713, "mean_absolute_difference_as_percent_of_the_mean_size": 9.8, "mean_absolute_difference_in_changes_between_members_as_percent_of_their_mean_size": 5.6}}}, {"quantity": "the energy of the change from the bare film, in eV for each pair of charges", "methods_and_checks": ["Single points, in VASP unless another code is named, on r²SCAN+rVV10 structures that the learned potential PET-MAD searched, at 0 K with static nuclei. One-shot HSE06 is HSE06's energy and levels on r²SCAN+rVV10's orbitals, without self-consistency. It hasn't been checked against measurements. A search with twice the effort, from another seed, found a lower form, by over 0.02 J/m², in 3 of 34 films with an ending or moved ions that keep their phase. The largest gain was 0.09 J/m², or 8% of their mean surface energy. The records give the forms so found, but a film with no such start may have missed as much."], "members": [{"member": "HfO2", "r²SCAN+rVV10": -0.259, "r²SCAN": -0.292, "PBEsol": -0.327, "LDA": -0.212, "one-shot HSE06": -0.249, "HSE06": -0.237}, {"member": "ZrO2", "r²SCAN+rVV10": -0.318, "r²SCAN": -0.356, "PBEsol": -0.305, "LDA": -0.112, "one-shot HSE06": -0.264, "HSE06": -0.26}, {"member": "Hf0.5Zr0.5O2", "r²SCAN+rVV10": -0.272, "r²SCAN": -0.324, "PBEsol": -0.29, "LDA": -0.082, "one-shot HSE06": -0.265, "HSE06": -0.256}], "agreement": {"margin": 0.03, "all methods": {"on_each_member's_sign": {"agree": 3, "disagree": 0}, "on_each_pair's_order": {"agree": 0, "disagree": 2, "too_close_to_tell": 1}}, "r²SCAN against r²SCAN+rVV10": {"on_each_member's_sign": {"agree": 3, "disagree": 0}, "on_each_pair's_order": {"agree": 2, "disagree": 0, "too_close_to_tell": 1}, "mean_difference": -0.041, "mean_absolute_difference_as_percent_of_the_mean_size": 14.5, "mean_absolute_difference_in_changes_between_members_as_percent_of_their_mean_size": 32.2}, "PBEsol against r²SCAN+rVV10": {"on_each_member's_sign": {"agree": 3, "disagree": 0}, "on_each_pair's_order": {"agree": 0, "disagree": 0, "too_close_to_tell": 3}, "mean_difference": -0.0243, "mean_absolute_difference_as_percent_of_the_mean_size": 11.7, "mean_absolute_difference_in_changes_between_members_as_percent_of_their_mean_size": 137.3}, "LDA against r²SCAN+rVV10": {"on_each_member's_sign": {"agree": 3, "disagree": 0}, "on_each_pair's_order": {"agree": 0, "disagree": 1, "too_close_to_tell": 2}, "mean_difference": 0.148, "mean_absolute_difference_as_percent_of_the_mean_size": 52.2, "mean_absolute_difference_in_changes_between_members_as_percent_of_their_mean_size": 269.5}, "one-shot HSE06 against r²SCAN+rVV10": {"on_each_member's_sign": {"agree": 3, "disagree": 0}, "on_each_pair's_order": {"agree": 0, "disagree": 0, "too_close_to_tell": 3}, "mean_difference": 0.0237, "mean_absolute_difference_as_percent_of_the_mean_size": 8.4, "mean_absolute_difference_in_changes_between_members_as_percent_of_their_mean_size": 79.7}, "HSE06 against r²SCAN+rVV10": {"on_each_member's_sign": {"agree": 3, "disagree": 0}, "on_each_pair's_order": {"agree": 0, "disagree": 0, "too_close_to_tell": 3}, "mean_difference": 0.032, "mean_absolute_difference_as_percent_of_the_mean_size": 11.3, "mean_absolute_difference_in_changes_between_members_as_percent_of_their_mean_size": 71.2}}}, {"quantity": "the mean surface stress, in N/m", "methods_and_checks": ["Single points, in VASP unless another code is named, on r²SCAN+rVV10 structures that the learned potential PET-MAD searched, at 0 K with static nuclei. One-shot HSE06 is HSE06's energy and levels on r²SCAN+rVV10's orbitals, without self-consistency. It hasn't been checked against measurements. A search with twice the effort, from another seed, found a lower form, by over 0.02 J/m², in 3 of 34 films with an ending or moved ions that keep their phase. The largest gain was 0.09 J/m², or 8% of their mean surface energy. The records give the forms so found, but a film with no such start may have missed as much."], "members": [{"member": "HfO2", "r²SCAN+rVV10": 3.92}, {"member": "ZrO2", "r²SCAN+rVV10": 3.6}, {"member": "Hf0.5Zr0.5O2", "r²SCAN+rVV10": 3.81}]}, {"quantity": "the vacuum's level beside the polarisation's negative face, over that beside its positive one, in eV", "methods_and_checks": ["Single points, in VASP unless another code is named, on r²SCAN+rVV10 structures that the learned potential PET-MAD searched, at 0 K with static nuclei. One-shot HSE06 is HSE06's energy and levels on r²SCAN+rVV10's orbitals, without self-consistency. It hasn't been checked against measurements. A search with twice the effort, from another seed, found a lower form, by over 0.02 J/m², in 3 of 34 films with an ending or moved ions that keep their phase. The largest gain was 0.09 J/m², or 8% of their mean surface energy. The records give the forms so found, but a film with no such start may have missed as much."], "members": [{"member": "HfO2", "r²SCAN+rVV10": -0.18, "r²SCAN": -0.18, "PBEsol": -0.16, "LDA": -0.16}, {"member": "ZrO2", "r²SCAN+rVV10": -0.12, "r²SCAN": -0.12, "PBEsol": -0.11, "LDA": -0.11}, {"member": "Hf0.5Zr0.5O2", "r²SCAN+rVV10": -0.16, "r²SCAN": -0.16, "PBEsol": -0.14, "LDA": -0.14}], "agreement": {"margin": 0.05, "all methods": {"on_each_member's_sign": {"agree": 3, "disagree": 0}, "on_each_pair's_order": {"agree": 0, "disagree": 0, "too_close_to_tell": 3}}, "r²SCAN against r²SCAN+rVV10": {"on_each_member's_sign": {"agree": 3, "disagree": 0}, "on_each_pair's_order": {"agree": 1, "disagree": 0, "too_close_to_tell": 2}, "mean_difference": 0.0, "mean_absolute_difference_as_percent_of_the_mean_size": 0.0, "mean_absolute_difference_in_changes_between_members_as_percent_of_their_mean_size": null}, "PBEsol against r²SCAN+rVV10": {"on_each_member's_sign": {"agree": 3, "disagree": 0}, "on_each_pair's_order": {"agree": 0, "disagree": 0, "too_close_to_tell": 3}, "mean_difference": 0.0167, "mean_absolute_difference_as_percent_of_the_mean_size": 10.9, "mean_absolute_difference_in_changes_between_members_as_percent_of_their_mean_size": null}, "LDA against r²SCAN+rVV10": {"on_each_member's_sign": {"agree": 3, "disagree": 0}, "on_each_pair's_order": {"agree": 0, "disagree": 0, "too_close_to_tell": 3}, "mean_difference": 0.0167, "mean_absolute_difference_as_percent_of_the_mean_size": 10.9, "mean_absolute_difference_in_changes_between_members_as_percent_of_their_mean_size": null}}}, {"quantity": "the polar shift in the film's middle, as a percentage of the crystal's", "methods_and_checks": ["Single points, in VASP unless another code is named, on r²SCAN+rVV10 structures that the learned potential PET-MAD searched, at 0 K with static nuclei. One-shot HSE06 is HSE06's energy and levels on r²SCAN+rVV10's orbitals, without self-consistency. It hasn't been checked against measurements. A search with twice the effort, from another seed, found a lower form, by over 0.02 J/m², in 3 of 34 films with an ending or moved ions that keep their phase. The largest gain was 0.09 J/m², or 8% of their mean surface energy. The records give the forms so found, but a film with no such start may have missed as much."], "members": [{"member": "HfO2", "r²SCAN+rVV10": 97.0}, {"member": "ZrO2", "r²SCAN+rVV10": 99.0}, {"member": "Hf0.5Zr0.5O2", "r²SCAN+rVV10": 96.0}]}]}